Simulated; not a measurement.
{"formula": "LiGaTe2", "space_group": "I-42d", "property": "refractive index and optical absorption", "method": {"name": "r²SCAN+rVV10 by independent particles, moved to HSE06's gap, without excitons, local fields, phonons or spin–orbit coupling", "program": "dft", "known_error": "In our tests on 54 crystals with direct gaps over 1.2 eV, it missed the refractive index measured below the gap by 3% on average, while Abbe numbers were about a quarter too high, and absorption near the edge was often only half the measured."}, "notes": ["If p, d or f levels of Te form a band edge, spin–orbit coupling mixes them, which can shrink the spread between polarisations.", "The onsets share the error of HSE06's gap. In our tests on 150 semiconductors to which it gave 1 to 4 eV, HSE06 missed the measured gap by 0.3 eV on average, and was up to about 1 eV too narrow in ionic ones.", "The remaining notes are on the crystal's structure and ground state.", "The gap in r²SCAN+rVV10 is typically 20 to 30% too narrow, by our tests.", "With spin–orbit coupling a gap in r²SCAN+rVV10 is usually too narrow, so it needn't be nearer the real one than the gap without."], "caution": "Some of these results are doubtful; see the notes after them.", "values": {"refractive_index_at_long_wavelengths": 2.6, "electronic_permittivity": 6.76, "refractive_index_at_589_nm": 2.88, "refractive_index_at_589_nm_by_polarisation": {"across c": 2.86, "along c": 2.93}, "birefringence_at_long_wavelengths": 0.025, "birefringence_at_589_nm": 0.064, "abbe_number": null, "onset_of_direct_absorption_at_1_per_μm_eV": 2.75, "onset_above_band_gap_eV": 0.25, "onset_of_direct_absorption_at_10_per_μm_eV": 2.97, "direct_absorption_at_589_nm_per_μm": 0, "efficiency_of_an_ideal_solar_cell_0.5_μm_thick_by_direct_absorption_percent": 7.6}, "structure": {"cell": {"a": 6.335, "c": 11.754}, "sites": [["Li", "4a", 0, 0, 0], ["Ga", "4b", 0, 0, 0.5], ["Te", "8d", 0.2654, 0.25, 0.125]], "relaxed_in": "r²SCAN+rVV10", "starting_structure": "a calculated one from the Materials Project"}, "ground_state": {"method": "r²SCAN+rVV10", "program": "dft", "energy_above_hull_meV_per_atom": 0, "magnetic_order": "none"}, "notes_on_the_results": {"notes": ["Every transition is moved up by 0.41 eV, which makes the least direct gap 2.64 eV, as in HSE06. The band gap in HSE06 is 2.50 eV, and without phonons nothing is absorbed between the two.", "The transition across r²SCAN+rVV10's least direct gap, at Γ, is allowed: its Kane energy 2|p|²/m is 3.24 eV, as a mean over polarisations (0.00 across c and 9.7 along c).", "Some polarisation reaches 1 per μm at 2.66 eV, and at 2.84 eV all of them do, a spread of 0.18 eV. By axis, it is first reached at 2.84 eV across c and 2.66 eV along c.", "Up to 10 eV, the mean ε₂, smoothed, has peaks of 7.7 at 3.2 eV and 10 at 5.5 eV.", "The mean index rises by 0.3223 from 656 to 486 nm, for an Abbe number of 5.9, which doesn't count, since the crystal absorbs at or near those wavelengths.", "Sunlight (AM1.5G) offers 6.2 mA/cm² above the band gap of 2.50 eV, of which a film 500 nm thick on a mirror, with no reflection at its front, absorbs 3.8 by direct transitions. With only the radiative loss of a perfect absorber with that gap, a film's efficiency would be 7.6%.", "Spin–orbit coupling, which is left out, narrows the least direct gap by 0.27 eV, and may move the onsets by as much."]}, "run_times": {"this_property": ["HSE06 single point with band energies (8 atoms, 75 k-points, bands at 4 k-points): 23 s on 16 vCPUs (AMD EPYC).", "r²SCAN+rVV10 single point with independent-particle optics, 2 runs (8 atoms, 75 k-points): 55 s (1 k-point for the optics, 16 empty bands) and 87 s (42 empty bands) on 4 vCPUs.", "Together these used 16 vCPU-minutes."]}}